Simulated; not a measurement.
{"property": "hyperfine couplings of a paramagnetic defect, as ESR and ENDOR would see them", "host": "hafnon, HfSiO₄", "formula": "HfSiO4", "defect": "Al on a site of Si next to P on a site of Si", "symbol": "Al_Si–P_Si", "charge": 1, "spin_S": "1/2", "method": "Every coupling is calculated by DFT, and not measured, in the plane-wave PAW program VASP 6.6.1 (a patched build), with the tensors as in Szász, Hornos, Marsman and Gali (Phys. Rev. B 88, 075202). Each is under its method's name: the screened hybrid HSE06; DD-PBE0, an unscreened hybrid with a share of 1/ε∞ = 0.269 of exact exchange (with ε∞ from r²SCAN in our DFT code); the meta-GGA r²SCAN; or the GGA PBEsol. With less exact exchange a trapped carrier tends to spread further. The cell has 180 sites, on r²SCAN's lattice from our DFT code, with the Γ point alone, a cutoff of 400 eV and the PAW files Al_GW, Hf_sv, O, P_GW and Si_GW. The starting structure and the spin came from an earlier search over sites, shapes and spins, in r²SCAN and HSE06 in our DFT code. HSE06 relaxed it at that spin, aiming at forces under 0.05 eV/Å. Each method was then made self-consistent at that one structure and spin, from HSE06's orbitals. The contact term includes VASP's perturbative term for the core's polarisation at O, which VASP finds with a GGA's potential in every method. It leaves out the frozen core's polarisation at Al, Hf, P and Si. No quadrupole coupling is given for Hf, as the field gradient there depends too much on the PAW file or on spin–orbit coupling. The calculation is scalar-relativistic, with no spin–orbit coupling, and so has no g shift and no orbital term. It has no vibrations either. Nuclear spins, moments and abundances are from EasySpin's table, after Stone (IAEA INDC(NDS)-0658 and 0650).", "lab_check": "For nuclei other than transition-metal guests' own, the method passed its check against 73 measured couplings of 45 centres: HSE06's median error in a coupling's size was 7%, with 65 within 30%. DD-PBE0's was 7%, r²SCAN's 10% and PBEsol's 19%. HSE06's median error in 16 measured quadrupole couplings' sizes was 8%, and 58 of 71 centres had the point group of their source's model. Signs weren't checked, and many of the measured values were read from abstracts or from others' tables. Another 8 measured centres have no finished calculation.", "known_error": "In tests in HSE06 on a few centres, the largest coupling of the atom with the most spin changed by up to 7% in a cell twice as large (5 centres, in SiC, AlN, Si₃N₄ and HfO₂), by up to 3% with a higher cutoff and finer grids (9 centres), and by under 1% when relaxed further (10). In the first two of those tests, weaker couplings changed by up to 11% and 6%. All of those were at the Γ point. For five more centres in smaller cells of InGaZnO₄, In₂O₃ and ZnO, three of them at a mean-value point, the higher cutoff and finer grids changed none by over 4%. In narrower gaps the spin reaches further, and the errors are larger: for Se⁺ in Si, in PBEsol, 512 sites on a mesh changed the nearest Si's coupling by about 20%, and a weaker one by over a factor of two. Each PAW file was tested on a few small radicals or free ions, against all-electron X2C in PySCF in the same functional, with the coupling's operator by our own code. Each isotope below has VASP's error in a for the worst test with s-like spin, and for the worst with pure p or d spin, whose a comes from polarisation alone, where there was such a test. Those errors are percentages of the all-electron HSE06 value, and a positive one lies on the side away from zero. With p or d spin, much of r²SCAN's and PBEsol's difference from HSE06 in a is this error in the core's treatment, so b and the atoms' spins compare the functionals more fairly. The field gradients weren't tested in that way. Quadrupole couplings of B, Zn, Ga, Ge and In may be somewhat off. Searching 61 defects again, with three times the random moves, found a lower state at 7 of their 183 stable charges (4%).", "definitions": "Couplings are for H = S·A·I, with the state's whole spin S, and include the sign of the isotope's magnetic moment. The isotropic part a is the contact term. The axial part b is half of the dipolar principal value of largest size, so an axial tensor has a + 2b along its axis and a − b across it. At g = 2, 28.0 MHz splits a line by 1 mT. Vzz is the electric field gradient's principal value of largest size, and η is |Vxx − Vyy|/|Vzz|. In the methods other than HSE06, b and Vzz are from the principal values whose axes lie nearest to HSE06's. An atom's spin is the net spin, in electrons, of all the space that is nearer to it than to any other atom, so a vacancy's is shared among its neighbours. The parts by angular momentum are those within its PAW sphere, which misses much of a diffuse orbital and can take in some of a neighbour's. Places are in Å from the defect's middle. They and the axes are in the Cartesian frame of the primitive cell below. A small v is a vacancy.", "notes": ["The quadrupole coupling of Al may be somewhat too small, through its PAW file."], "structure_in_HSE06": {"in_words": "One Al lies on a 4-fold site of Si, with 4 O at 1.70 to 1.81 Å. One P lies on a 4-fold site of Si, with 4 O at 1.54 Å. Those two atoms are 3.46 Å apart.", "atoms_as_element_x_y_z_spin": ["Al 0.00 1.57 -0.72 -0.01", "P 0.00 -1.57 0.72 0.00", "O -1.18 -1.56 -0.27 0.00", "O 1.18 -1.55 -0.27 0.00", "O 0.00 -2.75 1.71 0.00", "O 0.00 -0.41 1.73 0.00", "O 0.00 0.43 -1.99 0.01", "O 1.26 1.71 0.41 0.02", "O -1.26 1.71 0.41 0.02", "O 0.00 2.97 -1.88 0.84", "Hf 0.00 1.78 2.20 0.00"]}, "spin_on_all_atoms_by_element": {"HSE06": {"Al": -0.01, "Hf": -0.02, "O": 1.03, "P": 0.0, "Si": 0.0}, "DD-PBE0": {"Al": -0.01, "Hf": -0.02, "O": 1.02, "P": 0.0, "Si": 0.0}, "r²SCAN": {"Al": -0.01, "Hf": -0.03, "O": 1.04, "P": 0.0, "Si": 0.0}, "PBEsol": {"Al": -0.01, "Hf": -0.03, "O": 1.04, "P": 0.0, "Si": -0.01}}, "isotopes": {"²⁷Al": {"I": "5/2", "γ/2π_MHz/T": 11.103, "Q_barn": 0.1466, "natural_abundance_percent": 100.0, "tests_on_radicals": {"with s-like spin": {"all_electron_a_in_HSE06_MHz": 640, "VASP's_error_percent": {"HSE06": -1, "r²SCAN": -5, "PBEsol": 0}}, "with pure p spin": {"all_electron_a_in_HSE06_MHz": -118, "VASP's_error_percent": {"HSE06": 4, "r²SCAN": 11, "PBEsol": -4}}, "VASP's_error_in_b_in_HSE06_percent": 0}}, "³¹P": {"I": "1/2", "γ/2π_MHz/T": 17.251, "natural_abundance_percent": 100.0, "tests_on_radicals": {"with s-like spin": {"all_electron_a_in_HSE06_MHz": 1159, "VASP's_error_percent": {"HSE06": 2, "r²SCAN": -4, "PBEsol": 3}}, "with pure p spin": {"all_electron_a_in_HSE06_MHz": 131, "VASP's_error_percent": {"HSE06": 14, "r²SCAN": -21, "PBEsol": 31}}, "VASP's_error_in_b_in_HSE06_percent": -1}}, "¹⁷O": {"I": "5/2", "γ/2π_MHz/T": -5.774, "Q_barn": -0.0256, "natural_abundance_percent": 0.038, "tests_on_radicals": {"with s-like spin": {"all_electron_a_in_HSE06_MHz": -275, "VASP's_error_percent": {"HSE06": 3, "r²SCAN": 15, "PBEsol": 6}}, "with pure p spin": {"all_electron_a_in_HSE06_MHz": -58.8, "VASP's_error_percent": {"HSE06": 5, "r²SCAN": 69, "PBEsol": 19}}, "VASP's_error_in_b_in_HSE06_percent": 2}}, "¹⁷⁷Hf": {"I": "7/2", "γ/2π_MHz/T": 1.728, "Q_barn": 3.37, "natural_abundance_percent": 18.6, "tests_on_radicals": {"with pure d spin": "none", "with s-like spin": {"all_electron_a_in_HSE06_MHz": 511, "VASP's_error_percent": {"HSE06": 10, "r²SCAN": 10, "PBEsol": 12}}, "VASP's_error_in_b_in_HSE06_percent": -7}}, "²⁹Si": {"I": "1/2", "γ/2π_MHz/T": -8.465, "natural_abundance_percent": 4.6832, "tests_on_radicals": {"with s-like spin": {"all_electron_a_in_HSE06_MHz": -416, "VASP's_error_percent": {"HSE06": 1, "r²SCAN": -5, "PBEsol": 2}}, "with pure p spin": {"all_electron_a_in_HSE06_MHz": -145, "VASP's_error_percent": {"HSE06": 3, "r²SCAN": -15, "PBEsol": 8}}, "VASP's_error_in_b_in_HSE06_percent": -1}}}, "about_the_shells": "No symmetry was imposed on the runs. The approximate point group has those of the crystal's operations that keep the nearby atoms within 0.07 Å (0.2 Å in a flexible network, if its bonds match), and the main spins and their couplings within 15%, in HSE06 or on a mesh if one was run. Spins and tensors are averaged over it, since the supercell and its k-point often have less symmetry than the defect. Where they split like nuclei by more than that, the group found is too low. A shell is the nuclei of one element that lie about as far from the defect's middle and whose principal values match within about 5% of the largest, by symmetry or by chance. Its values are their mean, and its place, neighbours and axis are those of one of them. Only the defect's own atoms, those with the most spin and the most strongly coupled are given, and none that lies nearly as close to the defect's image in the next cell. The values are for one frozen structure, whose spin can be gathered on fewer atoms than ESR finds. A real centre that hops or tunnels between like distortions shows their average, and one on another of the host's sites may differ.", "approximate_point_group": "Cs", "shells": [{"nucleus": "²⁷Al", "count": 1, "role": "the defect's own", "place_Å": "0.00 1.57 -0.72", "from_the_nearest_atom_with_the_most_spin_Å": 1.81, "neighbours": "4 O at 1.70 to 1.81 Å", "spin_on_each_atom": {"HSE06": -0.005, "DD-PBE0": -0.005, "r²SCAN": -0.009, "PBEsol": -0.005}, "spin_in_its_sphere_in_HSE06": {"s": -0.003, "p": -0.006}, "isotropic_a_MHz": {"HSE06": -21.9, "DD-PBE0": -21.8, "r²SCAN": -22.9, "PBEsol": -18.2}, "axial_b_MHz": {"HSE06": 1.45, "DD-PBE0": 1.46, "r²SCAN": 1.09, "PBEsol": 0.78}, "principal_values_in_HSE06_MHz": [-23.8, -22.9, -19.0], "axis_of_b_in_HSE06": "0.00 -0.67 0.74", "quadrupole_coupling_eQVzz/h_MHz": {"HSE06": 13.2, "DD-PBE0": 13.3, "r²SCAN": 11.7, "PBEsol": 10.7}, "η_in_HSE06": 0.97}, {"nucleus": "³¹P", "count": 1, "role": "the defect's own", "place_Å": "0.00 -1.57 0.72", "from_the_nearest_atom_with_the_most_spin_Å": 5.23, "neighbours": "4 O at 1.54 Å", "spin_on_each_atom": {"HSE06": 0.0, "DD-PBE0": 0.0, "r²SCAN": 0.0, "PBEsol": 0.0}, "isotropic_a_MHz": {"HSE06": -0.04, "DD-PBE0": -0.03, "r²SCAN": -0.35, "PBEsol": -0.69}, "axial_b_MHz": {"HSE06": 0.21, "DD-PBE0": 0.21, "r²SCAN": 0.19, "PBEsol": 0.16}, "principal_values_in_HSE06_MHz": [0.38, -0.27, -0.24], "axis_of_b_in_HSE06": "0.00 0.86 -0.51"}, {"nucleus": "¹⁷O", "count": 1, "role": "the one with the most spin in HSE06", "place_Å": "0.00 2.97 -1.88", "neighbours": "1 Al at 1.81 Å and 2 Hf at 2.20 to 2.33 Å", "spin_on_each_atom": {"HSE06": 0.844, "DD-PBE0": 0.861, "r²SCAN": 0.684, "PBEsol": 0.489}, "spin_in_its_sphere_in_HSE06": {"s": 0.012, "p": 0.671}, "isotropic_a_MHz": {"HSE06": -47.9, "DD-PBE0": -49.3, "r²SCAN": -81.8, "PBEsol": -18.0}, "core's_part_of_a_in_HSE06_MHz": 106, "axial_b_MHz": {"HSE06": -125, "DD-PBE0": -128, "r²SCAN": -103, "PBEsol": -71.3}, "principal_values_in_HSE06_MHz": [-299, 78.5, 76.5], "axis_of_b_in_HSE06": "1.00 0.00 0.00", "quadrupole_coupling_eQVzz/h_MHz": {"HSE06": -14.5, "DD-PBE0": -14.8, "r²SCAN": -11.3, "PBEsol": -6.94}, "η_in_HSE06": 0.18}, {"nucleus": "¹⁷O", "count": 2, "place_Å": "2.04 1.77 -3.31", "from_the_nearest_atom_with_the_most_spin_Å": 2.77, "neighbours": "1 Si at 1.63 Å and 2 Hf at 2.11 to 2.31 Å", "spin_on_each_atom": {"HSE06": 0.031, "DD-PBE0": 0.029, "r²SCAN": 0.041, "PBEsol": 0.044}, "spin_in_its_sphere_in_HSE06": {"s": 0.001, "p": 0.029}, "isotropic_a_MHz": {"HSE06": -5.3, "DD-PBE0": -5.44, "r²SCAN": -6.35, "PBEsol": -2.77}, "core's_part_of_a_in_HSE06_MHz": 4.6, "axial_b_MHz": {"HSE06": -5.8, "DD-PBE0": -5.52, "r²SCAN": -7.21, "PBEsol": -7.07}, "principal_values_in_HSE06_MHz": [-16.9, 0.56, 0.44], "axis_of_b_in_HSE06": "-0.60 0.62 0.50", "quadrupole_coupling_eQVzz/h_MHz": {"HSE06": 2.95, "DD-PBE0": 2.95, "r²SCAN": 2.61, "PBEsol": 2.34}, "η_in_HSE06": 0.85}, {"nucleus": "¹⁷⁷Hf", "count": 1, "place_Å": "0.00 5.13 -2.30", "from_the_nearest_atom_with_the_most_spin_Å": 2.2, "neighbours": "8 O at 2.06 to 2.29 Å", "spin_on_each_atom": {"HSE06": -0.009, "DD-PBE0": -0.009, "r²SCAN": -0.01, "PBEsol": -0.007}, "spin_in_its_sphere_in_HSE06": {"p": -0.001, "d": -0.009}, "isotropic_a_MHz": {"HSE06": -14.1, "DD-PBE0": -14.2, "r²SCAN": -13.1, "PBEsol": -9.53}, "axial_b_MHz": {"HSE06": -0.82, "DD-PBE0": -0.85, "r²SCAN": -0.69, "PBEsol": -0.43}, "principal_values_in_HSE06_MHz": [-15.7, -13.4, -13.1], "axis_of_b_in_HSE06": "0.00 0.97 -0.23"}, {"nucleus": "¹⁷⁷Hf", "count": 1, "place_Å": "0.00 1.67 -3.82", "from_the_nearest_atom_with_the_most_spin_Å": 2.33, "neighbours": "8 O at 2.10 to 2.33 Å", "spin_on_each_atom": {"HSE06": -0.009, "DD-PBE0": -0.009, "r²SCAN": -0.009, "PBEsol": -0.007}, "spin_in_its_sphere_in_HSE06": {"p": -0.001, "d": -0.009}, "isotropic_a_MHz": {"HSE06": -10.8, "DD-PBE0": -10.8, "r²SCAN": -9.98, "PBEsol": -7.91}, "axial_b_MHz": {"HSE06": -0.53, "DD-PBE0": -0.54, "r²SCAN": -0.53, "PBEsol": -0.37}, "principal_values_in_HSE06_MHz": [-11.8, -10.4, -10.1], "axis_of_b_in_HSE06": "0.00 0.59 0.81"}, {"nucleus": "¹⁷O", "count": 2, "place_Å": "1.21 5.02 -0.38", "from_the_nearest_atom_with_the_most_spin_Å": 2.81, "neighbours": "1 Si at 1.63 Å and 2 Hf at 2.12 to 2.27 Å", "spin_on_each_atom": {"HSE06": 0.015, "DD-PBE0": 0.014, "r²SCAN": 0.027, "PBEsol": 0.032}, "spin_in_its_sphere_in_HSE06": {"p": 0.015}, "isotropic_a_MHz": {"HSE06": -2.63, "DD-PBE0": -2.59, "r²SCAN": -4.08, "PBEsol": -2.11}, "core's_part_of_a_in_HSE06_MHz": 2.38, "axial_b_MHz": {"HSE06": -3.17, "DD-PBE0": -2.93, "r²SCAN": -4.82, "PBEsol": -5.33}, "principal_values_in_HSE06_MHz": [-8.96, 0.59, 0.48], "axis_of_b_in_HSE06": "0.29 0.84 0.46", "quadrupole_coupling_eQVzz/h_MHz": {"HSE06": -2.67, "DD-PBE0": -2.68, "r²SCAN": -2.44, "PBEsol": -2.38}, "η_in_HSE06": 0.82}, {"nucleus": "²⁹Si", "count": 1, "place_Å": "0.00 5.03 0.71", "from_the_nearest_atom_with_the_most_spin_Å": 3.31, "neighbours": "4 O at 1.63 Å", "spin_on_each_atom": {"HSE06": -0.001, "DD-PBE0": -0.001, "r²SCAN": -0.001, "PBEsol": -0.001}, "isotropic_a_MHz": {"HSE06": 1.53, "DD-PBE0": 1.43, "r²SCAN": 3.02, "PBEsol": 3.24}, "axial_b_MHz": {"HSE06": -0.32, "DD-PBE0": -0.33, "r²SCAN": -0.27, "PBEsol": -0.21}, "principal_values_in_HSE06_MHz": [1.96, 1.75, 0.88], "axis_of_b_in_HSE06": "0.00 0.56 0.83"}], "agreement_between_methods": {"about": "Each is against HSE06. The overlap is 1 − Σ|s − s′|/Σ(|s| + |s′|) over all atoms, and is 1 where their spins are the same. The counts and the mean are over the shells above that have a principal value of 5 MHz or more in HSE06, and the mean is of the changes' sizes, in the principal value whose axis lies nearest to that of HSE06's largest. DD-PBE0 has nearly HSE06's share of exact exchange in this host, so their agreement is little test.", "DD-PBE0": {"overlap_of_the_atoms'_spins": 0.98, "shells_with_the_same_sign_of_a": "6 of 6", "same_strongest_shell": true, "mean_change_in_the_largest_principal_value_percent": 2}, "r²SCAN": {"overlap_of_the_atoms'_spins": 0.84, "shells_with_the_same_sign_of_a": "6 of 6", "same_strongest_shell": true, "mean_change_in_the_largest_principal_value_percent": 16}, "PBEsol": {"overlap_of_the_atoms'_spins": 0.65, "shells_with_the_same_sign_of_a": "6 of 6", "same_strongest_shell": true, "mean_change_in_the_largest_principal_value_percent": 28}}, "host_crystal": {"space_group": "I4_1/amd", "primitive_cell_Å": ["3.2906 3.2906 2.9854", "-3.2906 -3.2906 2.9854", "3.2906 -3.2906 -2.9854"], "supercell_matrix": [[3, 1, 1], [-1, 0, 2], [-2, -3, -2]], "nearest_image_Å": 13.7}, "run_times": ["a rough start in PBEsol or PBEsol+U, an HSE06 relaxation, and the couplings in HSE06 and then in the three other methods, in VASP (180 atoms): 11,797 s on 16 vCPUs (AMD EPYC)."]}